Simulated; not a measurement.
{"formula": "CdCO3", "space_group": "R-3c", "property": "relaxed structure and ground state", "method": {"name": "optB88-vdW", "program": "VASP 6.6.1", "in_general": "The crystal is relaxed with density functional theory in VASP, a plane-wave PAW code, using optB88-vdW, a nonlocal van der Waals functional, with spin. DFT starts from a learned potential's guess (PET-MAD or PET-OMat) where that lies near the starting structure, and from the starting structure too where the guess goes far. A few collinear magnetic orders are tried wherever a moment survives, and the relaxation keeps the starting symmetry unless such an order lowers it. All this is at 0 K, for perfectly ordered crystals, without zero-point energy, spin–orbit coupling or a Hubbard U. VASP gives the energies, forces and stresses, and our own optimiser moves the atoms and the cell, with the stress corrected for the finite cutoff."}, "structure": {"cell": {"a": 4.988, "c": 16.24}, "sites": [["Cd", "6b", 0, 0, 0], ["C", "6a", 0, 0, 0.25], ["O", "18e", 0.2598, 0, 0.25]], "relaxed_in": "optB88-vdW", "starting_structure": "a measured one from the Crystallography Open Database", "before_relaxation": {"space_group": "R-3c", "cell": {"a": 4.92, "c": 16.298}, "sites": [["Cd", "6b", 0, 0, 0], ["C", "6a", 0, 0, 0.25], ["O", "18e", 0.2614, 0, 0.25]]}}, "values": {"volume_Å3_per_atom": 11.66, "density_g_per_cm3": 4.91, "formation_energy_eV_per_atom": -1.49, "band_gap_eV": 2.79, "least_direct_gap_eV": 3.72, "magnetic_order": "none"}, "measured": ["Measured at an unlisted temperature: a = 4.920 Å and c = 16.298 Å (American Mineralogist 46, 1283, 1961; COD 9000100). The relaxed volume is 2.4% larger. In the measured cell, the relaxed fractional coordinates put every atom within 0.01 Å of its measured place."], "notes_on_the_results": {"notes": ["Relaxed CdCO₃: space group R-3c, 10 atoms in the primitive cell, 11.66 Å³ per atom, 4.91 g/cm³", "Neighbours: Cd has 6 O at 2.31 Å [CdO₆ octahedron]. C has 3 O at 1.30 Å. O has 1 C at 1.30 Å and 2 Cd at 2.31 Å. The shortest Cd–Cd distance is 3.95 Å.", "Formation energy: −1.490 eV per atom, from hcp Cd (space group P6_3/mmc), graphite (space group P6_3/mmc) and O₂ molecules.", "Magnetism: no moments survive from a start with parallel spins.", "Band gap (optB88-vdW): 2.79 eV, indirect, from the zone-boundary point k = (0, 0.5, 1) to Γ. The least direct gap is 3.72 eV, at Γ. Here k is in the reciprocal axes of the conventional cell."]}, "run_times": {"this_calculation": ["VASP, optB88-vdW single point, 2 runs (10 atoms): 32 s (50 k-points, spin-polarised, light settings) and 38 s (196 k-points) on 16 vCPUs (Intel Xeon).", "The learned potential PET-OMat, finite-difference Hessian to precondition DFT's relaxation (10 atoms): 5 s on 4 vCPUs (AMD EPYC).", "VASP, optB88-vdW relaxation (10 atoms, 50 k-points, 3 steps): 54 s on 16 vCPUs (Intel Xeon).", "VASP, optB88-vdW single point with band energies (10 atoms, 108 k-points, bands at 130 k-points): 6.9 min on 16 vCPUs (AMD EPYC).", "Together these used 2.4 vCPU-hours."]}}